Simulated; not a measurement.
{"formula": "BaNpO3", "space_group": "Pm-3m", "property": "relaxed structure and formation energy", "method": {"name": "r²SCAN+U (U = 1 eV on Np)", "program": "dft", "known_error": "On 18 oxides and halides of Np and Pu in our tests, each left out of the fit of its elements' energies, it missed measured formation enthalpies by 0.04 eV per atom on average, but, partly against estimated enthalpies, it put some halides 0.05 to 0.27 too low."}, "notes": ["A learned potential took the relaxation's first steps, and DFT finished it. No distortion of lower symmetry was looked for, except any that an order of spins or orbitals brings, so the crystal may be unstable against one.", "The values with spin–orbit coupling rest on a further run, with no atom moved and the spins started along c. All the others leave it out.", "The hull is built from a list of measured and predicted phases of these elements, in the same method. Most of those were relaxed by a learned potential and then loosely by DFT, which in a few left the potential's cell as it was.", "The energies of the metals with a U, and of O₂, F₂ and Cl₂, each have a shift that is fitted to measured formation enthalpies.", "The formation energy is relative to bcc Ba, Np's fitted energy and O₂'s fitted energy.", "A real form can lie above another if it is made at high pressure or temperature. DFT can also misrank two forms, as r²SCAN puts rutile above anatase, and hcp Co above bcc.", "The moments on neptunium are the spins alone, without the orbital moment, which opposes the spin and is usually as large or larger. The real moments on neptunium, and their order, may be quite different, or they may vanish.", "Neptunium has no stable isotope, so this crystal is radioactive.", "Its gap is called direct or indirect in the zone of the magnetic cell, which is twice as large as the crystal's primitive cell and folds its bands.", "The formation energy isn't corrected for spin–orbit coupling.", "In our tests on NpO₂ and PuO₂, the gap in r²SCAN+U was 0.9 to 1.4 eV too narrow (against the measured gaps in McCleskey et al., J. Appl. Phys. 113, 013515, 2013).", "With spin–orbit coupling a gap in r²SCAN+U is usually too narrow, so it needn't be nearer the real one than the gap without.", "r²SCAN+U can choose the wrong magnetic order, or give one to a crystal that really has none."], "caution": "Some of these results are doubtful; see the notes after them.", "values": {"formation_energy_eV_per_atom": -3.399, "energy_above_hull_meV_per_atom": 45, "band_gap_eV": 2.27, "gap_is_direct": false, "least_direct_gap_eV": 2.42, "density_g_per_cm3": 8.0, "volume_Å3_per_atom": 17.54, "magnetic_order": "antiferromagnetic", "kind_of_order_is_decided_in_this_method": true, "net_moment_μB_per_formula_unit": 0.0, "band_gap_with_spin_orbit_eV": 2.1, "dimensions_of_bonding": 3, "is_polar": false, "nearest_neighbours_Å": {"Np–O": 2.22, "Ba–O": 3.14}, "neighbours": {"Ba": "12 O at 3.14 Å [BaO₁₂ cuboctahedron]", "Np": "6 O at 2.22 Å [NpO₆ octahedron]", "O": "2 Np at 2.22 Å (180° apart) and 4 Ba at 3.14 Å"}, "shortest_distances_of_other_pairs_Å": {"Ba–Np": 3.85}, "lowest_mixture_of_other_formulas": [{"formula": "Ba3Np2O7", "space_group": "I4/mmm", "share_of_atoms": 0.8, "formation_energy_eV_per_atom": -3.317, "structure_is_from": "Alexandria"}, {"formula": "NpO2", "space_group": "Fm-3m", "share_of_atoms": 0.2, "formation_energy_eV_per_atom": -3.662, "structure_is_from": "the Materials Project"}], "energy_above_that_mixture_meV_per_atom": -13}, "structure": {"cell": {"a": 4.443}, "sites": [["Ba", "1a", 0, 0, 0], ["Np", "1b", 0.5, 0.5, 0.5], ["O", "3c", 0, 0.5, 0.5]], "relaxed_in": "r²SCAN+U (U = 1 eV on Np)", "before_relaxation": {"source": "a calculated one from the Materials Project", "space_group": "Pm-3m", "cell": {"a": 4.408}, "sites": [["Ba", "1a", 0, 0, 0], ["Np", "1b", 0.5, 0.5, 0.5], ["O", "3c", 0, 0.5, 0.5]]}}, "notes_on_the_results": {"notes": ["The crystal lies 45 meV per atom above another structure of this formula, one built by analogy with a form of BaPuO₃, in space group Pnma. That structure has a formation energy of −3.444 eV per atom and 17.1 Å³ per atom, and is listed with 20 atoms in its primitive cell. On its own mesh of k-points, that structure's gap is 2.4 eV in r²SCAN+U (a full calculation may find another magnetic order, and a gap that differs by about 1 eV).", "The relaxed crystal is itself among the listed phases, one from the Materials Project, and the Materials Project or the COD lists a sample in its space group.", "Occupations of the f shells' natural orbitals, out of 1 for each spin, with U = 1 eV on Np: Np, majority 0.99 × 3, 0.14 × 3, 0.00 and minority 0.11 × 3, 0.04 × 3, 0.00. These 5f orbitals are found without spin–orbit coupling, which would mix them, so the real states are combinations of them.", "The electrons with a U may settle in several states, and this is the lowest that a search found in this cell."]}, "run_times": {"relaxation_and_ground_state": ["r²SCAN+U single point, 15 runs: from 4 s (5 atoms, 5×5×5 k-mesh, light settings) to 19 s (10 atoms, 6×6×6 k-mesh, spin-polarised) on 4 vCPUs (AMD EPYC), summing to 2.8 min.", "r²SCAN+U search for the lowest filling of the orbitals, 2 runs (spin-polarised, light settings): 9 s (10 atoms, 16 k-points) and 30 s (5 atoms, 32 k-points) on 4 vCPUs (AMD EPYC).", "r²SCAN+U relaxation (5 atoms, 108 k-points, spin-polarised, 5 steps): 18 s on 4 vCPUs (AMD EPYC).", "r²SCAN+U single point with band energies, 4 runs (10 atoms, spin-polarised): from 10 s (4×4×4 k-mesh, bands at 8 k-points) to 21 s (6×6×6 k-mesh, bands at 32 k-points) on 4 vCPUs (AMD EPYC), summing to 58 s.", "r²SCAN+U+SOC single point with band energies (10 atoms, 4×4×4 k-mesh, bands at 8 k-points): 1.7 min on 4 vCPUs (AMD EPYC).", "r²SCAN+U+SOC single point with band energies (10 atoms, 4×4×4 k-mesh, with a search for the band edges over many further k-points): 96 s on 16 vCPUs (AMD EPYC).", "Together these used 51 vCPU-minutes."]}}